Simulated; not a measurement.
{"formula": "AgAlTe1.5S0.5", "space_group": "I-42d", "property": "random alloy", "of": {"alloy": "AgAl(Te1-xSx)2", "x": 0.25}, "method": {"name": "r²SCAN+rVV10 on a special quasirandom cell of 96 atoms, at 0 K and without the entropy of mixing; the gap is HSE06's without spin–orbit coupling, self-consistent on one k-point, plus what a dense mesh adds in the end members, and with degenerate band edges averaged", "program": "The DFT code, and icet 4.0 for the arrangement", "known_error": "In our tests on 14 alloys of tetrahedral semiconductors, the gap (with spin–orbit coupling, where that was calculated) was on average 0.2 eV narrower than the measured one (mostly at low temperature); and outside the nitrides the bowing was on average 0.1 eV off, and usually too small."}, "notes": ["The distances are means over each shared site's 4 nearest atoms.", "The formation energy is relative to fcc Ag, fcc Al, orthorhombic S₈ and trigonal Te."], "values": {"band_gap_eV": 2.09, "band_gap_with_spin_orbit_eV": 1.97, "gap_type": "direct", "valence_top_at": "Γ", "conduction_bottom_at": "Γ", "bowing_at_this_x_eV": 1.57, "end_members_gaps_in_this_structure_eV": {"AgAlTe2": 2.12, "AgAlS2": 3.19}, "mixing_energy_meV_per_atom": 27.2, "interaction_parameter_eV_per_shared_site": 0.29, "formation_energy_eV_per_atom": -0.496, "density_g_per_cm3": 5.15, "volume_Å3_per_atom": 27.6, "volume_above_vegards_law_percent": -0.4, "mean_nearest_neighbour_distances_Å": {"Ag–Te": 2.78, "Ag–S": 2.59, "Al–Te": 2.61, "Al–S": 2.29}}, "structure": {"cell": {"a": 6.184, "c": 11.546}, "sites": [["Ag", "4a", 0, 0, 0], ["Al", "4b", 0, 0, 0.5], [{"Te": 0.75, "S": 0.25}, "8d", 0.2763, 0.25, 0.125]], "relaxed_in": "r²SCAN+rVV10", "starting_structure": "one between the relaxed AgAlTe2 and AgAlS2, both begun in the structure of AgAlTe2, which is a measured one from the Crystallography Open Database"}, "ground_state": {"method": "r²SCAN+rVV10", "program": "dft", "energy_above_hull_meV_per_atom": 42}, "notes_on_the_results": {"notes": ["The gap with spin–orbit coupling is HSE06's, less the 0.12 eV that the coupling takes from r²SCAN+rVV10's gap in this cell.", "Among measured and predicted phases the hull is of AgAlTe2 (I-42d), Al2S3 (I4_1/amd) and Ag2Te (P2_1/c), and lies 15 meV per atom below the end members in this structure, from which the mixing energy is taken.", "The structure is the supercell's average, in AgAlTe2's symmetry, and the atoms lie up to 0.61 Å from its sites. A learned potential took the relaxation's first steps, and DFT finished it."]}, "run_times": {"this_property": ["r²SCAN+rVV10 single point, 3 runs (8 atoms): from 4 s (3×3×3 k-mesh) to 10 s (36 k-points, spin-polarised) on 4 vCPUs (AMD EPYC), summing to 22 s.", "r²SCAN+rVV10 relaxation (8 atoms, 36 k-points, 5 steps): 13 s on 4 vCPUs (Intel Xeon).", "r²SCAN+rVV10 single point with band energies, 2 runs (8 atoms, 36 k-points): 5 s (bands at 3 k-points) and 12 s (bands at 49 k-points) on 4 vCPUs (AMD EPYC).", "r²SCAN+rVV10+SOC single point with band energies (8 atoms, 3×3×3 k-mesh, bands at 8 k-points): 13 s on 4 vCPUs (AMD EPYC).", "r²SCAN+rVV10+SOC single point with band energies (8 atoms, 3×3×3 k-mesh, with a search for the band edges over many further k-points): 25 s on 16 vCPUs (Intel Xeon).", "The learned potential PET-MAD, first guess at the structure, which DFT may not use (8 atoms): 15 s on 4 vCPUs (AMD EPYC).", "r²SCAN+rVV10 single point, 4 runs (8 atoms): from 8 s (245 k-points) to 29 s (96 k-points) on 4 vCPUs (Intel Xeon), summing to 73 s.", "r²SCAN+rVV10 relaxation (8 atoms, 75 k-points, 5 steps): 20 s on 4 vCPUs (Intel Xeon).", "r²SCAN+rVV10 relaxation (96 atoms, 2×2×2 k-mesh, 5 steps): 4.3 min on 16 vCPUs (Intel Xeon).", "r²SCAN+rVV10 single point with band energies, 4 runs (8 atoms): from 6 s (75 k-points, bands at 25 k-points) to 17 s (12 k-points, bands at 5 k-points) on 4 vCPUs (Intel Xeon), summing to 42 s.", "r²SCAN+rVV10 single point with band energies (96 atoms, 1 k-point, bands at 1 k-point): 44 s on 16 vCPUs (Intel Xeon).", "The learned potential PET-MAD, relaxations of the shaken end members, with the choice of their supercell (96 atoms): 33 s on 4 vCPUs (Intel Xeon).", "HSE06 single point with band energies, 4 runs (8 atoms, bands at 5 k-points): from 23 s (12 k-points) to 50 s (75 k-points) on 16 vCPUs (Intel Xeon), summing to 2.2 min.", "icet and the learned potential PET-MAD, search for a special quasirandom structure, and its relaxation to start DFT from (96 atoms): 52 s on 4 vCPUs (Intel Xeon).", "r²SCAN+rVV10+SOC single point with band energies, 2 runs (8 atoms, 12 k-points, bands at 5 k-points): 28 to 56 s each on 4 vCPUs (Intel Xeon).", "r²SCAN+rVV10+SOC single point with band energies (96 atoms, 1 k-point, bands at 1 k-point): 2.1 min on 16 vCPUs (Intel Xeon).", "HSE06 single point with unfolded bands (96 atoms, 1 k-point, bands at 1 k-point): 26 min on 32 vCPUs (Intel Xeon).", "Together these used 17 vCPU-hours.", "Of these, the runs added for a random alloy's supercell (methods run: r²SCAN+rVV10, a learned potential, HSE06, r²SCAN+rVV10+SOC) used 17 vCPU-hours.", "A calculation may also rest on runs that weren't added for it.", "Its runs, timed or not, include those on its pure end members."]}}